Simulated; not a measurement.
{"series": "Loss of a proton from M(I) with 1 × acetylacetonate, at a net charge of 0", "what_changes": "the element M", "about": "These values are gathered from the members' own records, and the series may have further members that aren't given here. A pair of members is compared in the methods that have both. The methods disagree on it if two put it in opposite orders, each by more than any stated margin, and it's otherwise too close to tell if one is within that margin. Signs are counted likewise. A percentage is null where the mean size is within the margin. Agreement between methods doesn't show that they're right.", "quantities": [{"quantity": "pKa, with 12 outer waters", "methods_and_checks": ["Single points in def2-TZVPD and SMD water, with any CCSD(T) in a local approximation (DLPNO) and near its basis limit, on B3LYP-D4's structures and vibrations of the lowest forms that a learned potential proposed, at 25 °C. Any CCSD(T) has ωB97M-V's outer waters. All methods share their arrangements, which scatter by about 6 kJ/mol a solute, so small differences between members may be chance. Against 183 pKa values of complexes and oxoacids that were measured, or follow from measured constants, ωB97M-V's values with 12 outer waters were 1.6 powers of ten off on average (26% of their mean size), with a mean error of −0.3. The other methods' average misses were: PBE0-D3(BJ) 2.2, r²SCAN-D4 2.6, CCSD(T) 2.1 (on 81). Between like-charged cases that differ only in the ion or the ligand, the 1548 changes were off by 55% of their measured mean size, and 90% of the 1221 of a power of ten or more had the right sign. Within one oxidation state, the 563 changes were off by 80% of their measured mean size, and 85% of the 362 of a power of ten or more had the right sign. The check of ωB97M-V, whose marks were 2 powers of ten, 50% and 85%, was missed. "], "members": [{"member": "Cu", "note": "[Cu(C₅H₇O₂)(H₂O)] ⇌ [Cu(C₅H₇O₂)(OH)]⁻ + H⁺.", "ωB97M-V": 10.0, "PBE0-D3(BJ)": 9.8, "r²SCAN-D4": 7.7, "CCSD(T)": 8.9}, {"member": "Ag", "note": "[Ag(C₅H₇O₂)(H₂O)₂] ⇌ [Ag(C₅H₇O₂)(OH)]⁻ + H₂O + H⁺.", "ωB97M-V": 10.6, "PBE0-D3(BJ)": 8.6, "r²SCAN-D4": 7.4}, {"member": "Au", "note": "[Au(C₅H₇O₂)(H₂O)] ⇌ [Au(C₅H₇O₂)(OH)]⁻ + H⁺.", "ωB97M-V": 8.0, "PBE0-D3(BJ)": 7.5, "r²SCAN-D4": 6.4, "CCSD(T)": 8.7}], "agreement": {"margin": 0.5, "all methods": {"on_each_member's_sign": {"agree": 3, "disagree": 0}, "on_each_pair's_order": {"agree": 1, "disagree": 1, "too_close_to_tell": 1}}, "PBE0-D3(BJ) against ωB97M-V": {"on_each_member's_sign": {"agree": 3, "disagree": 0}, "on_each_pair's_order": {"agree": 2, "disagree": 1}, "mean_difference": -0.9, "mean_absolute_difference_as_percent_of_the_mean_size": 9.4, "mean_absolute_difference_in_changes_between_members_as_percent_of_their_mean_size": 69.2}, "r²SCAN-D4 against ωB97M-V": {"on_each_member's_sign": {"agree": 3, "disagree": 0}, "on_each_pair's_order": {"agree": 2, "disagree": 0, "too_close_to_tell": 1}, "mean_difference": -2.37, "mean_absolute_difference_as_percent_of_the_mean_size": 24.8, "mean_absolute_difference_in_changes_between_members_as_percent_of_their_mean_size": 61.5}, "CCSD(T) against ωB97M-V": {"on_each_member's_sign": {"agree": 2, "disagree": 0}, "on_each_pair's_order": {"agree": 0, "disagree": 0, "too_close_to_tell": 1}, "mean_difference": -0.2, "mean_absolute_difference_as_percent_of_the_mean_size": 10.0, "mean_absolute_difference_in_changes_between_members_as_percent_of_their_mean_size": 90.0}}}, {"quantity": "pKa, with no outer waters", "methods_and_checks": ["Single points in def2-TZVPD and SMD water, with any CCSD(T) in a local approximation (DLPNO) and near its basis limit, on B3LYP-D4's structures and vibrations of the lowest forms that a learned potential proposed, at 25 °C. Each species' form was chosen by ωB97M-V, allowing for outer waters, and so needn't be its lowest without them, or in another method. Against 184 pKa values of complexes and oxoacids that were measured, or follow from measured constants, ωB97M-V's values with no outer waters were 3.7 powers of ten off on average (61% of their mean size), with a mean error of −1.6. The other methods' average misses were: PBE0-D3(BJ) 3.7, r²SCAN-D4 3.6, LC-ωPBE-D3(BJ) 3.8, CCSD(T) 4.3 (on 98). Between like-charged cases that differ only in the ion or the ligand, the 1583 changes were off by 91% of their measured mean size, and 87% of the 1256 of a power of ten or more had the right sign. Within one oxidation state, the 564 changes were off by 118% of their measured mean size, and 85% of the 363 of a power of ten or more had the right sign. The check of ωB97M-V, whose marks were 2 powers of ten, 50% and 85%, was missed. "], "members": [{"member": "Cu", "note": "[Cu(C₅H₇O₂)(H₂O)] ⇌ [Cu(C₅H₇O₂)(OH)]⁻ + H⁺.", "ωB97M-V": 11.3, "PBE0-D3(BJ)": 13.6, "r²SCAN-D4": 11.0, "LC-ωPBE-D3(BJ)": 13.8, "CCSD(T)": 11.8}, {"member": "Ag", "note": "[Ag(C₅H₇O₂)(H₂O)] ⇌ [Ag(C₅H₇O₂)(OH)]⁻ + H⁺.", "ωB97M-V": 10.9, "PBE0-D3(BJ)": 13.1, "r²SCAN-D4": 10.8, "LC-ωPBE-D3(BJ)": 13.5, "CCSD(T)": 13.0}, {"member": "Au", "note": "[Au(C₅H₇O₂)(H₂O)] ⇌ [Au(C₅H₇O₂)(OH)]⁻ + H⁺.", "ωB97M-V": 6.9, "PBE0-D3(BJ)": 8.8, "r²SCAN-D4": 6.9, "LC-ωPBE-D3(BJ)": 9.2, "CCSD(T)": 9.3}], "agreement": {"margin": 0.5, "all methods": {"on_each_member's_sign": {"agree": 3, "disagree": 0}, "on_each_pair's_order": {"agree": 2, "disagree": 0, "too_close_to_tell": 1}}, "PBE0-D3(BJ) against ωB97M-V": {"on_each_member's_sign": {"agree": 3, "disagree": 0}, "on_each_pair's_order": {"agree": 2, "disagree": 0, "too_close_to_tell": 1}, "mean_difference": 2.13, "mean_absolute_difference_as_percent_of_the_mean_size": 22.0, "mean_absolute_difference_in_changes_between_members_as_percent_of_their_mean_size": 9.1}, "r²SCAN-D4 against ωB97M-V": {"on_each_member's_sign": {"agree": 3, "disagree": 0}, "on_each_pair's_order": {"agree": 2, "disagree": 0, "too_close_to_tell": 1}, "mean_difference": -0.133, "mean_absolute_difference_as_percent_of_the_mean_size": 1.4, "mean_absolute_difference_in_changes_between_members_as_percent_of_their_mean_size": 6.8}, "LC-ωPBE-D3(BJ) against ωB97M-V": {"on_each_member's_sign": {"agree": 3, "disagree": 0}, "on_each_pair's_order": {"agree": 2, "disagree": 0, "too_close_to_tell": 1}, "mean_difference": 2.47, "mean_absolute_difference_as_percent_of_the_mean_size": 25.4, "mean_absolute_difference_in_changes_between_members_as_percent_of_their_mean_size": 6.8}, "CCSD(T) against ωB97M-V": {"on_each_member's_sign": {"agree": 3, "disagree": 0}, "on_each_pair's_order": {"agree": 2, "disagree": 0, "too_close_to_tell": 1}, "mean_difference": 1.67, "mean_absolute_difference_as_percent_of_the_mean_size": 17.2, "mean_absolute_difference_in_changes_between_members_as_percent_of_their_mean_size": 43.2}}}]}